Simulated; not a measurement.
{"formula": "Ba3CaNp2O9", "space_group": "C2/m", "property": "refractive index and optical absorption", "method": {"name": "r²SCAN by independent particles, moved to HSE06's gap, without excitons, local fields, phonons or spin–orbit coupling", "program": "dft", "known_error": "We have no test on magnets, and in our tests on 54 other crystals with direct gaps over 1.2 eV, it missed the refractive index measured below the gap by 3% on average."}, "notes": ["Spin–orbit coupling, which is left out, splits a partly filled f shell, and may change the gap and this spectrum markedly.", "The onsets share the error of HSE06's gap. We have no test on such magnets, and in our tests on four magnetic dioxides of actinides HSE06 missed the measured gap by 0.3 eV on average.", "Coordinates of k are in the reciprocal axes of the conventional cell.", "The remaining notes are on the crystal's structure and ground state.", "A partly filled 5f shell has several states in r²SCAN, and a calculation can end in one that is up to 0.1 eV per atom above the lowest, with another gap and another ranking of the magnetic orders. An order of the 5f electrons can distort a crystal far more here than it really does: in our tests it strained a cubic one by 3.5%.", "The ground state's moments on neptunium are the spins alone, without the orbital moments that spin–orbit coupling brings. The real moments on neptunium, and their order, may be quite different, or they may vanish.", "r²SCAN puts the filled 5f levels of neptunium too high and the empty ones too low, so the real gap may be much wider than r²SCAN's, as it was by 1.5 to 2 eV in our tests of three dioxides.", "With spin–orbit coupling a gap in r²SCAN is usually too narrow, so it needn't be nearer the real one than the gap without.", "r²SCAN can choose the wrong magnetic order, or give one to a crystal that really has none."], "caution": "Some of these results are doubtful; see the notes after them.", "values": {"refractive_index_at_long_wavelengths": 1.99, "electronic_permittivity": 3.95, "refractive_index_at_589_nm": 2.03, "refractive_index_at_589_nm_by_polarisation": {"at 15° from a": 2.02, "along b": 2.03, "at 15° from c": 2.04}, "birefringence_at_long_wavelengths": 0.017, "birefringence_at_589_nm": 0.02, "abbe_number": 30, "onset_of_direct_absorption_at_1_per_μm_eV": 3.17, "onset_above_band_gap_eV": 0.16, "onset_of_direct_absorption_at_10_per_μm_eV": 5.09, "direct_absorption_at_589_nm_per_μm": 0, "efficiency_of_an_ideal_solar_cell_0.5_μm_thick_by_direct_absorption_percent": 2.2}, "structure": {"cell": {"a": 10.715, "b": 6.147, "c": 7.555, "beta": 90.15}, "sites": [["Ba", "2a", 0, 0, 0], ["Ba", "4i", 0.3396, 0, 0.3459], ["Ca", "2c", 0, 0, 0.5], ["Np", "4i", 0.3357, 0, 0.8314], ["O", "2b", 0, 0.5, 0], ["O", "4e", 0.25, 0.25, 0], ["O", "4i", 0.1848, 0, 0.6584], ["O", "8j", 0.0728, 0.264, 0.3161]], "relaxed_in": "r²SCAN", "starting_structure": "a calculated one from the Alexandria database"}, "ground_state": {"method": "r²SCAN", "program": "dft", "energy_above_hull_meV_per_atom": 45, "magnetic_order": "antiferromagnetic"}, "notes_on_the_results": {"notes": ["Every transition is moved up by 2.02 eV, which makes the least direct gap 3.11 eV, as in HSE06. The band gap in HSE06 is 3.02 eV, and without phonons nothing is absorbed between the two.", "The transition across r²SCAN's least direct gap, at the zone-boundary point k = (1, 0, −0.5), is forbidden or nearly so: its Kane energy 2|p|²/m is under 0.01 eV. No transition at that point up to 3.0 eV higher has a mean Kane energy of 1 eV.", "The polarisations' onsets lie close together: their spread, from where one reaches 1 per μm to where all do, is 0.03 eV.", "Up to 10 eV, the mean ε₂, smoothed by 0.1 eV, has peaks of 0.39 at 3.8 eV, 2.8 at 5.9 eV, 5.3 at 8.8 eV and 6.0 at 9.5 eV.", "Sunlight (AM1.5G) offers 1.8 mA/cm² above the band gap of 3.02 eV, of which a film 500 nm thick on a mirror, with no reflection at its front, absorbs 0.9 by direct transitions. With only the radiative loss of a perfect absorber with that gap, a film's efficiency would be 2.2%. That is as uncertain as the absorption near the edge.", "The shift exceeds the gap that it corrects, so the strength of the absorption near the edge is uncertain. Where that absorption is strong, the index is uncertain too, even at long wavelengths. In a magnet one shift for all transitions is crude, and those within an ion's own shell, which colour many such crystals, are missing. With Np, spin–orbit coupling could lower the edge by anything from almost nothing to about 1.2 eV, and no value from this spectrum is corrected for that. If p, d or f levels of Np form a band edge, spin–orbit coupling mixes them, which can brighten a weak or forbidden transition, though not one that parity forbids. r²SCAN misplaces the f levels of Np, so the transitions from or to them are unreliable.", "The remaining notes are on the crystal's structure and ground state.", "The crystal's relaxation began in space group P-3m1 with 15 atoms in the primitive cell, and didn't keep that symmetry.", "Against the structure on which the magnetic orders were first compared, the lowest one's relaxation shifts atoms by up to 0.17 Å."]}, "run_times": {"this_property": ["HSE06 single point with band energies, 2 runs (15 atoms, 36 k-points, bands at 3 k-points, spin-polarised): 8.2 to 12 min each on 16 vCPUs.", "PBEsol+U single point, 2 runs (15 atoms, 16 k-points, spin-polarised): 17 to 40 s each on 4 vCPUs (Intel Xeon).", "PBEsol+U search for the lowest filling of the orbitals (15 atoms, 16 k-points, spin-polarised, light settings): 84 s on 4 vCPUs (Intel Xeon).", "r²SCAN single point with independent-particle optics, 2 runs (15 atoms, 144 k-points, spin-polarised): 1.8 min (1 k-point for the optics, 65 empty bands) and 17 min (95 empty bands, k·p interpolation between the k-points) on 16 vCPUs (Intel Xeon).", "Together these used 11 vCPU-hours."]}}